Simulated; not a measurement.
{"formula": "Sr3Fe2O4Cl2", "space_group": "I4/mmm", "property": "refractive index and optical absorption", "method": {"name": "r²SCAN+U by independent particles, moved to HSE06's gap, without excitons, local fields, phonons or spin–orbit coupling", "program": "dft", "known_error": "We have no test on magnets, and in our tests on 54 other crystals with direct gaps over 1.2 eV, it missed the refractive index measured below the gap by 3% on average."}, "notes": ["In a magnet one shift for all transitions is crude, and those within an ion's own shell, which colour many such crystals, are missing.", "The onsets share the error of HSE06's gap. In our tests on 44 magnetic insulators of 3d metals, HSE06 missed the measured gap, mostly an edge of absorption, by 0.7 eV on average, and was usually too wide.", "The remaining notes are on the crystal's structure and ground state.", "In our tests on oxides, the gap in r²SCAN with a U missed measured ones by 0.5 eV on average, and was about as often too wide as too narrow.", "r²SCAN+U can choose the wrong magnetic order, or give one to a crystal that really has none."], "caution": "The crystal's structure or ground state is in some doubt; see the notes after the results.", "structure": {"cell": {"a": 4.023, "c": 22.652}, "sites": [["Sr", "2a", 0, 0, 0], ["Sr", "4e", 0, 0, 0.1516], ["Fe", "4e", 0, 0, 0.4265], ["O", "8g", 0, 0.5, 0.0774], ["Cl", "4e", 0, 0, 0.2955]], "relaxed_in": "r²SCAN+U (U = 2.5 eV on Fe)", "starting_structure": "a calculated one from the Materials Project"}, "values": {"refractive_index_at_long_wavelengths": 2.0, "electronic_permittivity": 4.0, "refractive_index_at_589_nm": 2.07, "refractive_index_at_589_nm_by_polarisation": {"across c": 2.02, "along c": 2.17}, "birefringence_at_long_wavelengths": 0.098, "birefringence_at_589_nm": 0.145, "abbe_number": 17, "onset_of_direct_absorption_at_1_per_μm_eV": 3.46, "onset_above_band_gap_eV": 0.04, "onset_of_direct_absorption_at_10_per_μm_eV": 3.48, "direct_absorption_at_589_nm_per_μm": 0, "efficiency_of_an_ideal_solar_cell_0.5_μm_thick_by_direct_absorption_percent": 1.4}, "ground_state": {"method": "r²SCAN+U", "program": "dft", "energy_above_hull_meV_per_atom": 41, "magnetic_order": "antiferromagnetic"}, "notes_on_the_results": {"notes": ["Every transition is moved up by 0.43 eV, which makes the least direct gap 3.46 eV, as in HSE06. The band gap in HSE06 is 3.42 eV, and without phonons nothing is absorbed between the two.", "The transition across r²SCAN+U's least direct gap is allowed: its Kane energy 2|p|²/m is 1.17 eV, as a mean over polarisations (0.00 across c and 3.5 along c).", "Some polarisation reaches 1 per μm at 3.46 eV, and at 3.76 eV all of them do, a spread of 0.30 eV. By axis, it is first reached at 3.76 eV across c and 3.46 eV along c.", "Up to 10 eV, the mean ε₂, smoothed, has peaks of 2.1 at 3.9 eV, 3.4 at 5.5 eV, 3.9 at 8.2 eV and 4.9 at 9.3 eV.", "The remaining notes are on the crystal's structure and ground state.", "The lowest calculated mixture of competing phases rests on the fitted energy of Fe, with which that metal's compounds are usually off by 0.1 eV for each of its atoms, and seldom by over 0.3. Alloys and other metal-rich compounds of Fe are left out in r²SCAN+U, and one of them might lower the mixture."]}, "run_times": {"this_property": ["HSE06 single point with band energies (22 atoms, 36 k-points, bands at 4 k-points, spin-polarised): 97 s on 16 vCPUs (AMD EPYC).", "r²SCAN+U single point with independent-particle optics, 2 runs (22 atoms, 100 k-points, spin-polarised): 48 s (1 k-point for the optics, 87 empty bands) and 16 min (125 empty bands) on 16 vCPUs (AMD EPYC).", "Together these used 4.9 vCPU-hours."]}}